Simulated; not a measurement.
{"formula": "BaLa2O4", "space_group": "Pnma", "property": "surface energy and band edges", "of": {"face": "(1 0 1)", "termination": "La, with BaO2 at 0.54 Å beneath it as cut"}, "method": {"name": "r²SCAN on a slab", "program": "dft"}, "notes": ["The cut breaks 13.0 La–O (2.41 to 2.55 Å) and 9.8 Ba–O (2.92 Å) bonds per nm², for the two new faces together.", "The slab is bare and stoichiometric. A learned potential (PET-OMat) chose its cut and starting positions, from which r²SCAN relaxed it.", "The remaining notes are on the crystal's structure and ground state.", "The gap in r²SCAN is typically 20 to 30% too narrow, by our tests."], "caution": "Some of these results are doubtful; see the notes after them.", "values": {"surface_energy_J_per_m2": null, "ionisation_energy_eV": null, "electron_affinity_eV": null}, "structure": {"cell": {"a": 10.715, "b": 3.703, "c": 12.652}, "sites": [["Ba", "4c", 0.2508, 0.25, 0.1456], ["La", "4c", 0.0733, 0.25, 0.8851], ["La", "4c", 0.0844, 0.25, 0.3886], ["O", "4c", 0.0685, 0.25, 0.5777], ["O", "4c", 0.2853, 0.25, 0.8219], ["O", "4c", 0.3726, 0.25, 0.5163], ["O", "4c", 0.4913, 0.25, 0.2837]], "relaxed_in": "r²SCAN", "starting_structure": "a calculated one from the Materials Project", "slab": {"atoms": 56, "thickness_A": 16.4, "surface_cell": {"a": 3.7, "b": 16.58, "gamma": 90.0}}}, "ground_state": {"method": "r²SCAN", "program": "dft", "energy_above_hull_meV_per_atom": 0, "magnetic_order": "none"}, "notes_on_the_results": {"notes": ["More than 3.5 Å below the face, neighbouring atoms move 1.4 Å against each other as the slab relaxes, so it may no longer be a piece of this crystal. So its figures are unreliable, and none is given as a value.", "The remaining notes are on the crystal's structure and ground state.", "Learned potentials relaxed some other structures of this formula and put them higher, and DFT didn't calculate them, so one may still be lower."], "on_the_method": {"known_error": "None applies, since it gives no value."}}, "run_times": {"this_property": ["The learned potential PET-OMat, first guess at the structure, which DFT may not use (28 atoms): 8 s on 4 vCPUs (AMD EPYC).", "The learned potential PET-OMat, screening and relaxations of candidate slabs, 4 runs: from 64 s (at most 128 atoms, 1 face) to 8.4 min (at most 128 atoms, 13 faces) on 16 vCPUs, summing to 13 min.", "r²SCAN relaxation in a fixed cell, 5 runs (cell with vacuum): from 65 s (28 atoms, 10 k-points, 6 steps) to 12 min (56 atoms, 10 k-points, 11 steps) on 16 vCPUs (AMD EPYC), summing to 25 min.", "r²SCAN single point, 7 runs (28 atoms): from 16 s (24 k-points) to 1.9 min (12 k-points, cell with vacuum) on 4 vCPUs (AMD EPYC), summing to 5.0 min.", "r²SCAN single point, 6 runs: from 33 s (56 atoms, 12 k-points, cell with vacuum) to 14 min (84 atoms, 60 k-points, cell with vacuum) on 16 vCPUs (AMD EPYC), summing to 24 min.", "r²SCAN single point with band energies, 2 runs (56 atoms, 12 k-points, bands at 21 k-points, cell with vacuum): 2.1 to 3.2 min each on 16 vCPUs.", "r²SCAN single point with band energies, 2 runs (28 atoms, bands at 1 k-point): 37 s (12 k-points) and 52 s (24 k-points) on 4 vCPUs (AMD EPYC).", "HSE06 single point with band energies (28 atoms, 12 k-points, bands at 2 k-points): 2.5 min on 16 vCPUs (AMD EPYC).", "HSE06 single point, 2 runs (28 atoms, cell with vacuum): 3.0 min (4 k-points) and 9.9 min (8 k-points) on 16 vCPUs.", "Together these used 22 vCPU-hours.", "These runs were for 4 cuts of its faces together."]}}